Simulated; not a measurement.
{"property": "capture of carriers at a defect's level", "host": "Hf₀.₅Zr₀.₅O₂ in hafnia's polar orthorhombic form, with Hf and Zr in alternate (001) planes", "formula": "HfZrO4", "space_group": "Pc", "defect": "Ti on a site of Hf", "symbol": "Ti_Hf", "level": "(+2/+1)", "series": ["Capture at the levels of Ti_Hf in Hf₀.₅Zr₀.₅O₂ in hafnia's polar orthorhombic form, with Hf and Zr in alternate (001) planes", "Capture at the (+2/+1) level of Ti_Hf in Hf₀.₅Zr₀.₅O₂ in hafnia's polar orthorhombic form, with Hf and Zr in alternate (001) planes, alone and with a neighbouring defect", "Capture at the (+2/+1) level of defects on a site of Hf in Hf₀.₅Zr₀.₅O₂ in hafnia's polar orthorhombic form, with Hf and Zr in alternate (001) planes", "Capture at the (+2/+1) level of Ti on a cation's site, in several hosts"], "method": "Every value is calculated by DFT, and not measured, in our plane-wave PAW DFT code. Each is under its method's name: the screened hybrid HSE06; DD-r²SCAN, which is r²SCAN with a share of 1/ε∞ = 0.205 of unscreened exact exchange; the middle-range hybrid HISS; or plain r²SCAN, whose gap is too narrow. The cell has 144 sites, on r²SCAN's lattice, with one mean-value k-point and smooth cutoffs centred on 510 eV (HSE06 and HISS) and 540 eV (DD-r²SCAN and r²SCAN). Each charge's start came from a search of many sites, shapes and spins in r²SCAN and HSE06, on an earlier build. HSE06 relaxed those starts. To find two states that a downhill path joins, one charge's structure is then given the other charge and relaxed. Each method relaxed both states at those spins, and followed each along the line through the minima, with closed shells kept unpolarised. Lower electronic states were searched for at both minima's structures, and not at the other points. The points take a looser SCF tolerance than the default, which moved a test's energy by under 0.2 meV. Where the carrier leaves its orbital on the defect, the difference of the two curves is extended as a straight line. Levels have Kumagai and Oba's correction (Phys. Rev. B 89, 195205), and count from that method's own band edges. The ions beyond the cell are added, as a second vibration that a point charge displaces, to the relaxation energies, Huang–Rhys factors, light, barriers and cross-sections. Cross-sections follow Alkauskas, Yan and Van de Walle (Phys. Rev. B 90, 075202), on each method's anharmonic curves. All take HSE06's electron–phonon coupling with the bands within 26 meV of the edge, uncorrected for the cell's charge, and a point charge's Sommerfeld factor at HSE06's harmonic mean mass. That analysis is by our own code. There is no spin–orbit coupling, dispersion term, vibrational entropy or narrowing of the gap by vibrations.", "lab_check": {"result": "This kind missed most of the marks that were set before it was compared with measurements. Only its levels passed. The figures are HSE06's, mostly for Si, Ge and GaN, and no gate oxide or silicon nitride was checked.", "levels": "Passed in HSE06 and DD-r²SCAN, and missed in the other two. 55 of 57 were found, and missed by 0.13 eV on average (10% of the gap), and by up to 0.67. DD-r²SCAN's missed by 0.13, HISS's by 0.18 and r²SCAN's by 0.28. Differences within a host missed by 0.14 eV, which is 90% of their mean size, though those over 0.2 eV had the right sign in 93% of pairs. The only three in oxides (Ga₂O₃ and ZnO) were all about 0.4 eV too shallow (34 to 71% of their depth). HSE06's gaps of GaN and AlN are 8% too narrow, and the other hybrids' 5 to 16% too wide. Oxides' gaps may be further off.", "relaxation_energies": "Missed. 20 were too large by 0.17 eV on average (53% of the measured mean), as an offset and not a factor, and the other hybrids' were larger still. In GaN about 0.07 eV of that comes from how the measured ones are defined. Changes within a host were good to 28%, and those over 0.1 eV had the right sign in 96% of pairs. Ten phonon energies were 37% too low, largely as they leave out the ions beyond the cell.", "light": "Missed. All 16 energies were too low, by 0.45 eV on average (17%; DD-r²SCAN's missed by 12% and HISS's by 11%) and by up to 1.3 in ZnO, though changes over 0.2 eV within a host all had the right sign. Ten widths in GaN were within 11% on average, but their order was unreliable.", "cross_sections": "Missed badly. 30 of 44 got a value. The 16 that release under three times their relaxation energy were off by a median factor of 10, and by up to 10⁵. The other 14 were off by a median factor of about 6,000, and by up to 10¹⁰ or more, nearly all too low, as were all 7 at attractive centres.", "barriers": "Missed. The cross-sections' own had a value for only 11, which missed by 0.02 eV on average, or as much as their size. Of the 16 classical barriers on the curves, 8 were under 0.1 eV, and the rest were 0.12 to 2.3 eV. So a high barrier or a small cross-section here doesn't show that the real capture is slow."}, "known_error": "A random sample, of 69 levels of 25 defects, was repeated in HSE06 in a cell about twice as large, at one k-point. In gaps over 2 eV the levels moved by 0.3% of the gap on average, the relaxation energies by 1.5% of their mean and the barriers by 5% of theirs. In narrower gaps those were 1.3%, 7% and 27%, the last mostly in a few cases. Cross-sections typically moved under twofold, but at worst by over 10⁵ (in Ge). By the later, fuller set of those repeats, about one in nine distances between the minima, and one in seven Huang–Rhys factors, moved by 10% or more. Searching 26 crossings in all coordinates changed their barriers by about 20% of their mean, and lowered 5 by over 0.1 eV. In a small cell, VASP's HSE06 repeated 172 sums of the two relaxation energies to 0.3% of their mean in the wider gaps, and to 0.5% in the narrower. In one more it ended in another electronic state, and was 55% higher. A barrier that rests on an extended curve is rough. Searching 61 defects again, with three times the random moves, found a lower state at 7 of their 183 stable charges (4%).", "definitions": "Q is the mass-weighted distance along the straight line from the higher charge's minimum (x = 0) to the lower's (x = 1). A charge's relaxation energy is its energy at the other's structure above its own minimum. Its phonon energy is from the cell's curvature along Q about that minimum, and its Huang–Rhys factor counts the phonons in its relaxation. A barrier on the curves is the least classical energy at which the two states meet, with the carrier at its band's edge. Tunnelling or a crossing off the line can make a real activation energy far lower, and a repulsive centre's field adds to it. Marcus's is (released − λ)²/4λ, for the mean relaxation energy λ, where the two are within twofold. A capture is inverted if it releases more than the final charge's relaxation energy. Light's energies are vertical ones, between the level and that band's edge. They're given where they lie in the gap and both charges keep the carrier on the defect, and don't show that it glows. A width is at half height, for a Gaussian. It takes one vibration along the line for all those in the cell, and so is narrower than they would give wherever soft and stiff ones both take part. A cross-section is for direct capture by many phonons alone, into one final structure, and is the coefficient over √(3kT/m), with the density-of-states mass. It leaves out capture through excited or hydrogen-like states, other vibrations, Auger capture and light, so a real one can be far larger. The carrier is taken to be in its band, though many oxides trap holes by themselves. A host's atom between the sites, with an empty site beside it, has sometimes just swung aside by about 1 Å, with its bonds whole. A small v is a vacancy.", "notes_with_values_in_HSE06_unless_they_name_another_method": ["In this host HSE06 traps a hole with no defect, about 0.35 eV from its band's edge. So a defect binds one only by as much as its level is deeper than that.", "Some of these results are doubtful; see the notes after them."], "band_gap_eV": {"HSE06": 5.62, "DD-r²SCAN": 6.33, "HISS": 6.49, "r²SCAN": 4.47}, "level_above_valence_band_eV": {"HSE06": 0.44, "DD-r²SCAN": 0.82, "HISS": 0.93, "r²SCAN": -0.24}, "distance_between_the_minima_u½Å": {"HSE06": 2.82, "DD-r²SCAN": 2.92, "HISS": 2.96, "r²SCAN": 2.32}, "longest_move_of_an_atom_Å": {"HSE06": 0.18, "DD-r²SCAN": 0.19, "HISS": 0.21, "r²SCAN": 0.15}, "part_of_each_relaxation_energy_from_ions_beyond_the_cell_eV": 0.29, "states": [{"charge": 2, "net_spin_μB": 2, "structure_in_HSE06": "One Ti lies on a 7-fold site of Hf, with 7 O at 1.90 to 2.21 Å.", "relaxation_is_a_rough_one_from_an_extended_curve_in": "HSE06, DD-r²SCAN and r²SCAN", "relaxation_energy_eV": {"HSE06": 1.14, "DD-r²SCAN": 1.27, "HISS": 1.45, "r²SCAN": 0.84}, "phonon_energy_meV": {"HSE06": 32, "DD-r²SCAN": 32, "HISS": 34, "r²SCAN": 27}, "Huang_Rhys_factor": {"HSE06": 30.0, "DD-r²SCAN": 34.0, "HISS": 37.0, "r²SCAN": 23.0}}, {"charge": 1, "net_spin_μB": 1, "structure_in_HSE06": "One Ti lies on a 7-fold site of Hf, with 7 O at 1.89 to 2.31 Å.", "relaxation_energy_eV": {"HSE06": 1.3, "DD-r²SCAN": 1.38, "HISS": 1.48, "r²SCAN": 0.98}, "phonon_energy_meV": {"HSE06": 34, "DD-r²SCAN": 34, "HISS": 35, "r²SCAN": 34}, "Huang_Rhys_factor": {"HSE06": 34.0, "DD-r²SCAN": 36.0, "HISS": 37.0, "r²SCAN": 24.0}}], "electron_capture": {"reaction": "Ti_Hf(+2) + e⁻ → Ti_Hf(+1)", "centre": "attractive", "energy_released_eV": {"HSE06": 5.18, "DD-r²SCAN": 5.51, "HISS": 5.57, "r²SCAN": 4.7}, "barrier_rests_on_an_extended_curve_in": "HSE06, DD-r²SCAN, HISS and r²SCAN", "barrier_on_the_curves_eV": {"HSE06": "over 2.5", "DD-r²SCAN": "over 2.5", "HISS": "over 2.5", "r²SCAN": "over 2.5"}, "Marcus's_barrier_eV": {"HSE06": "over 2.5", "DD-r²SCAN": "over 2.5", "HISS": "over 2.5", "r²SCAN": "over 2.5"}, "emitted_light_eV": {"HSE06": 3.88, "DD-r²SCAN": 4.14, "HISS": 4.09, "r²SCAN": 3.73}, "its_width_at_0_K_eV": {"HSE06": 0.56, "DD-r²SCAN": 0.57, "HISS": 0.58, "r²SCAN": 0.49}, "doubts_on_the_cross_section": "In HSE06 the capture releases over three times its relaxation energy, where one vibration gives far too little, and other routes usually take over. The coupling along the line is very weak, as it is where symmetry forbids it, so other vibrations, or a band just past the edge, may carry the capture. An attractive centre often captures much faster through its hydrogen-like states.", "direct_multiphonon_cross_section_at_300_K_cm²": {"HSE06": "under 1e-24", "DD-r²SCAN": "under 1e-24", "HISS": "under 1e-24", "r²SCAN": "under 1e-24"}, "in_HSE06": {"coupling_eV_per_u½Å": 0.0035, "coupling_taken_at": "Ti_Hf(+2)", "Sommerfeld_factor_at_300_K": 18.0}}, "hole_capture": {"reaction": "Ti_Hf(+1) + h⁺ → Ti_Hf(+2)", "centre": "repulsive", "energy_released_eV": {"HSE06": 0.44, "DD-r²SCAN": 0.82, "HISS": 0.93, "r²SCAN": -0.24}, "barrier_rests_on_an_extended_curve_in": "DD-r²SCAN and r²SCAN", "barrier_on_the_curves_eV": {"DD-r²SCAN": 0.05, "HISS": 0.05}, "Marcus's_barrier_eV": {"HSE06": 0.13, "DD-r²SCAN": 0.05, "HISS": 0.05, "r²SCAN": 0.36}, "absorbed_light_that_frees_the_carrier_eV": {"HSE06": 1.74, "DD-r²SCAN": 2.19, "HISS": 2.4, "r²SCAN": 0.74}, "direct_multiphonon_cross_section_at_300_K_cm²": {"HSE06": 6e-18, "DD-r²SCAN": 1.3e-16, "HISS": 9.4e-17, "r²SCAN": 2.2e-22}, "its_range_among_the_hybrids_in_decades": 1.3, "in_HSE06": {"coupling_eV_per_u½Å": 0.041, "coupling_taken_at": "Ti_Hf(+2)", "Sommerfeld_factor_at_300_K": 0.016, "coefficient_at_300_K_cm³_per_s": 4.5e-11, "cross_section_cm²": {"150 K": 2.8e-19, "450 K": 2.7e-17}, "its_activation_energy_near_300_K_eV": 0.11}}, "agreement_between_methods": {"the_level_lies": {"in the gap's lower half": "HSE06, DD-r²SCAN and HISS", "outside the gap": "r²SCAN"}, "the_lower_barrier_on_the_curves_is": {"the hole's": "HSE06, DD-r²SCAN, HISS and r²SCAN"}, "the_electron's_capture_is": {"inverted": "HSE06, DD-r²SCAN, HISS and r²SCAN"}, "the_hole's_capture_is": {"not inverted": "HSE06, DD-r²SCAN, HISS and r²SCAN"}, "range_of_λ_among_the_hybrids_as_percent_of_its_mean": 18}, "atoms_in_HSE06": {"orbital_that_takes_the_carrier": "By Löwdin's projections at x = 0.5 and one k-point, which can make like atoms differ, it has 67% on O7 (mostly p) and 6% on O9 (mostly p), and 3% on the half of the atoms that is furthest from the defect.", "bonds_and_near_distances_that_change_most_Å_from_+2_to_+1": ["O5–Ti1 2.102 → 2.306", "O7–Ti1 2.206 → 2.040", "Zr1–O7 2.310 → 2.164", "O7–Zr2 2.189 → 2.048", "O10–Zr2 2.141 → 2.276", "O4–O7 2.59 → 2.69", "Zr3–O9 2.255 → 2.178"], "columns": "atom | place at x = 0, in Å from the defect's middle | move to x = 1, in Å | moments at x = 0 and 1, in μB | Bader charges likewise", "nearest_atoms": ["Ti1 | 0.00 0.00 0.00 | 0.03 0.09 0.15 | -0.03 -0.03 | 2.43 2.44", "O1 | -0.63 1.66 -0.68 | 0.02 0.01 0.02 | 0.46 0.35 | -1.02 -1.09", "O2 | 1.01 -1.12 -1.19 | -0.01 0.05 0.04 | 0.00 0.00 | -1.32 -1.34", "O3 | -1.25 -0.74 1.28 | -0.04 -0.03 -0.01 | 0.03 0.00 | -1.31 -1.32", "O4 | 1.56 1.24 -0.57 | 0.08 0.03 -0.05 | 0.51 0.56 | -1.04 -1.00", "O5 | -1.54 -0.79 -1.19 | -0.05 -0.03 -0.02 | 0.01 0.00 | -1.34 -1.35", "O6 | 1.27 -1.11 1.29 | 0.00 -0.03 0.02 | 0.00 0.00 | -1.35 -1.35", "O7 | 0.49 1.20 1.78 | 0.02 -0.05 0.04 | 0.80 0.00 | -0.81 -1.32", "O8 | -2.05 1.92 1.87 | -0.04 -0.01 0.00 | 0.03 0.00 | -1.35 -1.36", "Zr1 | 2.38 0.16 2.63 | -0.07 0.06 -0.03 | 0.00 0.00 | 2.74 2.75", "Zr2 | -0.37 3.02 2.64 | 0.07 -0.16 -0.04 | 0.01 0.00 | 2.75 2.75", "O9 | 3.09 1.88 1.84 | 0.08 0.03 0.01 | 0.05 0.01 | -1.34 -1.36", "O10 | -1.59 4.27 3.88 | 0.01 -0.02 -0.01 | 0.00 0.00 | -1.38 -1.39", "Zr3 | 4.94 2.90 2.61 | 0.01 0.00 -0.01 | 0.00 0.00 | 2.75 2.75"]}, "curves_in_HSE06": {"columns": "x | Q in u½Å | the cell's energy in eV above its own minimum, of Ti_Hf(+2) | of Ti_Hf(+1). Brackets mark a point that the curve leaves out, as one charge's electrons are changing their state there or before it, and a dash one that wasn't obtained.", "points": ["-1.56 | -4.40 | 2.614 | –", "-1.16 | -3.27 | 1.410 | –", "-0.77 | -2.17 | 0.608 | (2.419)", "-0.38 | -1.08 | 0.148 | 1.914", "0.00 | 0.00 | 0.000 | 1.017", "0.25 | 0.71 | 0.060 | 0.580", "0.50 | 1.41 | 0.233 | 0.262", "0.75 | 2.12 | 0.496 | 0.067", "1.00 | 2.82 | (0.674) | 0.000", "1.36 | 3.85 | (0.804) | 0.149", "1.73 | 4.87 | (1.243) | 0.615", "2.08 | 5.87 | (2.018) | 1.418", "2.43 | 6.87 | (3.192) | 2.623"]}, "host_crystal": {"primitive_cell_Å": ["0.0000 5.0511 0.0000", "-0.0077 0.0000 5.0781", "5.2654 0.0000 -0.0080"], "supercell_matrix": [[-2, 1, -1], [1, -2, -1], [-1, -2, 1]], "nearest_image_Å": 12.5, "means_over_directions_in_r²SCAN": {"optical_permittivity": 4.88, "static_permittivity": 23.6, "mean_longitudinal_optical_phonon_meV": 83}, "masses_of_one_band_and_valley_in_HSE06": {"electron": {"density_of_states": 1.8, "harmonic_mean": 1.8}, "hole": {"density_of_states": 2.5, "harmonic_mean": 1.7}}}, "notes_on_the_results": {"notes_with_values_in_HSE06_unless_they_name_another_method": ["The search for starts, in HSE06 or r²SCAN, met a state well under its own lowest Ti_Hf(+2), at this charge or another, in which the host had rearranged further or another defect had formed. That state wasn't taken as a start.", "The search for starts, in HSE06 or r²SCAN, met a state well under its own lowest Ti_Hf(+1), at this charge or another, in which the host had rearranged further or another defect had formed. That state wasn't taken as a start.", "In r²SCAN the level lies outside the gap, so one of the two charges would give up its carrier to a band.", "With no defect, this host traps two holes in HSE06 as an O–O bond, and this level is little deeper than that, if at all. "]}, "run_times": ["HSE06 relaxation and search for lower electronic states in our DFT code, 3 runs (144 atoms): 33 to 44 s each on one H100.", "HSE06 in our DFT code: both charges' relaxations, the points of both curves, and the searches for lower electronic states (144 atoms): 291 s on one H100.", "HSE06 relaxation of the perfect supercell, and band edges in the primitive cell, in our DFT code (144 atoms): 24 s on one H200.", "HSE06 electron–phonon couplings with the band edges in our DFT code (144 atoms): 110 s on one H100.", "DD-r²SCAN in our DFT code: both charges' relaxations, the points of both curves, and the searches for lower electronic states (144 atoms): 432 s on one H100.", "DD-r²SCAN relaxation of the perfect supercell, and band edges in the primitive cell, in our DFT code (144 atoms): 24 s on one H200.", "HISS in our DFT code: both charges' relaxations, the points of both curves, and the searches for lower electronic states (144 atoms): 498 s on one H100.", "HISS relaxation of the perfect supercell, and band edges in the primitive cell, in our DFT code (144 atoms): 34 s on one H200.", "r²SCAN in our DFT code: both charges' relaxations, the points of both curves, and the searches for lower electronic states (144 atoms): 1,423 s on 32 vCPUs (AMD EPYC 9755).", "r²SCAN relaxation of the perfect supercell, and band edges in the primitive cell, in our DFT code (144 atoms): 17 s on 32 vCPUs (AMD EPYC)."]}